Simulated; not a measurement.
{"formula": "MnO2", "space_group": "C2/m", "property": "band gap", "method": {"name": "HSE06, without phonons or spin–orbit coupling", "program": "dft", "known_error": "In our tests on 44 magnetic insulators of 3d metals, HSE06 missed the measured gap, mostly an edge of absorption, by 0.7 eV on average, and was usually too wide."}, "notes": ["The least direct gap is taken within one spin.", "HSE06's band edges were sought on its k-mesh, at points where the ground state's bands lie at or near their edges, and where its own levels pointed to a narrower gap. So a place that symmetry doesn't fix is usually taken from those bands, and is only rough.", "Coordinates of k are in the reciprocal axes of the conventional cell.", "The remaining notes are on the crystal's structure and ground state.", "r²SCAN+U can choose the wrong magnetic order, or give one to a crystal that really has none."], "structure": {"cell": {"a": 13.619, "b": 2.87, "c": 4.467, "beta": 92.57}, "sites": [["Mn", "2a", 0, 0, 0], ["Mn", "4i", 0.3412, 0, 0.4788], ["O", "4i", 0.0994, 0, 0.3104], ["O", "4i", 0.2281, 0, 0.7148], ["O", "4i", 0.4378, 0, 0.1873]], "relaxed_in": "r²SCAN+U (U = 1.7 eV on Mn)", "starting_structure": "a calculated one from the Materials Project"}, "values": {"band_gap_eV": 2.34, "gap_type": "indirect", "valence_top_at": "zone-boundary point k = (1, 0, −0.5)", "conduction_bottom_at": "zone-boundary point k = (0, 0, 0.5)", "least_direct_gap_eV": 2.58, "least_direct_gap_at": "near k = (0.4, 0, −0.43)", "sizes_of_the_largest_moments_within_atomic_spheres_μB": {"Mn": 2.62}}, "measured": ["Measured on MnO2 (β, P42/mnm): band gap 0.26 eV.", "Measured on MnO2 (pyrolusite, P42/mnm): band gap 0.25 eV.", "Measured on MnO2 (β): band gap 0.26 eV (thermal gap from intrinsic conduction, intrinsic conductivity vs temperature).", "Measured on MnO2 (P42/mnm): band gap 0.26 eV (powder).", "Measured on MnO2 (P42/mnm): ordered moment 2.34 μB (for Mn)."], "ground_state": {"method": "r²SCAN+U", "program": "dft", "energy_above_hull_meV_per_atom": 0, "band_gap_eV": 1.16, "magnetic_order": "ferrimagnetic"}, "notes_on_the_results": {"notes": ["Both edges belong to the majority spin."]}, "run_times": {"this_property": ["HSE06 single point with band energies (9 atoms, 100 k-points, bands at 6 k-points, spin-polarised): 23 s on 16 vCPUs (AMD EPYC)."]}}